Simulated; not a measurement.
{"formula": "FeNi9Pt2", "space_group": "P4/mmm", "property": "orbital make-up of the electronic states", "method": {"name": "r²SCAN, with Löwdin's projections of the states", "program": "our DFT code", "known_error": "In our tests on 61 crystals, our DFT code and VASP agreed within 0.05 eV on a centre and 1 point on a share nine times in ten, but another choice of orbitals often changes a share by 10 to 60% of itself, and typically moves a centre by 0.1 eV, or by 0.3 for an early metal's d and 0.7 for a metal's p."}, "notes": ["Our DFT code projects the states on free atoms' orbitals, made orthogonal by Löwdin's method, and our own script averages over energy, so counts and shares are approximate.", "A shell's centre is the mean energy of the middle 80% of its filled states, over all its element's atoms, and its marks are the means around their 10% and 90% points. Its count includes its share of the bonds, so a formally empty shell has one too.", "Energies are from the Fermi level, and states are counted down to −12 eV. A shell may have gaps between its marks, so its centre is a mean and needn't be a level. Weight in a distant band can pull a mark far out, and the centre too.", "Densities of states are of both spins, and are converged to about 5%, except beside narrow peaks and in dips. Those at the Fermi level are averaged over about 0.1 eV, so beside a steep edge they take in its tail.", "The rest of the states lies in shells that aren't named, such as most elements' outer s, or in no orbital, as between the atoms. Most metals' empty p shells aren't projected on, so their neighbours' counts and shares take in part of that weight.", "These states are calculated without spin–orbit coupling, which would split Pt 5d.", "The remaining notes are on the crystal's structure and ground state.", "r²SCAN puts the magnetic metals Cr, Fe and Co too low in energy beside many of their compounds, so one that has been made can seem unstable, most of all where that element is among its competing phases.", "r²SCAN can give a metal moments that are too large, or that the real one lacks, and can choose the wrong order."], "structure": {"cell": {"a": 3.593, "c": 10.73}, "sites": [["Fe", "1a", 0, 0, 0], ["Ni", "1c", 0.5, 0.5, 0], ["Ni", "2e", 0, 0.5, 0.5], ["Ni", "2h", 0.5, 0.5, 0.3268], ["Ni", "4i", 0, 0.5, 0.1578], ["Pt", "2g", 0, 0, 0.3314]], "relaxed_in": "r²SCAN", "starting_structure": "a calculated one from the Alexandria database"}, "values": {"filled_shells": {"Fe 3d": {"electrons_per_atom": 6.6, "centre_eV": -3.66, "lower_mark_eV": -5.4, "upper_mark_eV": -1.4}, "Ni 3d": {"electrons_per_atom": 8.8, "centre_eV": -2.29, "lower_mark_eV": -4.4, "upper_mark_eV": -0.8}, "Pt 5d": {"electrons_per_atom": 9.1, "centre_eV": -3.96, "lower_mark_eV": -5.9, "upper_mark_eV": -1.0}}, "states_at_the_fermi_level_per_eV_per_atom": 0.93, "mean_states_per_eV_per_atom_in_ranges_from_the_fermi_level": {"−1.5 to 0 eV": 1.59, "−0.3 to 0 eV": 0.86, "0 to 0.3 eV": 0.98, "0 to 1.5 eV": 0.76}, "shares_at_the_fermi_level_percent": {"Ni 3d": 79, "Pt 5d": 9, "Fe 3d": 2, "the rest": 10}, "states_at_the_fermi_level_per_eV_per_atom_of_its_element": {"Fe 3d": 0.25, "Ni 3d": 0.99, "Pt 5d": 0.48}}, "ground_state": {"method": "r²SCAN", "program": "our DFT code", "energy_above_hull_meV_per_atom": 12, "magnetic_order": "ferromagnetic"}, "notes_on_the_results": {"notes": ["Within 1.5 eV of the Fermi level the density of states, per eV and atom and averaged over about 0.1 eV, is highest (2.75) at −1.35 eV. Within 1.5 eV of the Fermi level it is lowest (0.35) at the upper end of that range."]}, "run_times": {"this_property": ["Our DFT code, r²SCAN single point with density of states (12 atoms, 400 k-points, 1,944-point k-mesh for the density of states, spin-polarised): 64 s on 16 vCPUs (AMD EPYC)."]}}